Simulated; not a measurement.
{"formula": "Ag2RuF6", "space_group": "C2/m", "property": "phonon spectrum", "method": {"name": "harmonic phonons by finite displacements in r²SCAN", "program": "Our DFT code for the forces and phonopy 4.13 for the dynamical matrices, with our own scripts for the force constants, their interpolation and the sums", "known_error": "In our tests of r²SCAN, 11 of 136 crystals with a measured structure had an imaginary mode, and in 7 crystals whose lowest mode was at 20i to 73i cm⁻¹, VASP's lay within 9 cm⁻¹ of it. Those tests had phonopy's usual interpolation, and not this one, which hasn't been tested against measurement. It's least sure for the softest sound waves, which it can make too stiff or too soft, above all in layers, chains or molecules."}, "notes": ["The force constants are from frozen waves at 8 distinct wavevectors, on a superlattice that is at least 9 Å across.", "Its magnetic state has less symmetry than its space group, as has any distortion that comes with it, which can split modes, and where it makes two kinds of one named point, the softer is listed.", "The LO–TO splitting is from Born charges and ε∞ found by perturbation theory in our DFT code with PBEsol+U, on the crystal as relaxed in PBEsol+U, with a U of 3.5 eV on Ru, so the longitudinal modes and the highest frequency are less sure than the rest.", "The optical frequencies at Γ are without the shift of the longitudinal modes.", "The zone's boundary is listed only where a wave doubles the cell.", "A negative frequency is an imaginary one.", "Wavevectors q are in the reciprocal axes of the conventional cell. After ≡ comes the shortest equivalent one.", "The remaining notes are on the crystal's structure and ground state.", "r²SCAN can choose the wrong magnetic order, or give one to a crystal that really has none."], "caution": "Some of these results are doubtful; see the notes after them.", "values": {"has_imaginary_modes": true, "most_imaginary_frequency_cm-1": -15, "most_imaginary_at": "Γ", "highest_frequency_cm-1": 632, "optical_frequencies_at_gamma_cm-1": [-15, 60, 70, 96, 109, 116, 125, 138, 167, 195, 207, 215, 216, 227, 236, 243, 282, 286, 478, 502, 507, 516, 560, 573], "highest_longitudinal_frequency_at_gamma_cm-1": 632, "frequencies_at_zone_boundary_cm-1": {"q = (1, 0, 0) ≡ (0, 1, 0)": [10, 32, 51, 67, 68, 76, 83, 88, 101, 119, 147, 149, 195, 201, 224, 226, 234, 239, 249, 282, 289, 477, 505, 517, 564, 567, 571], "q = (1/2, 1/2, 1/2)": [23, 44, 44, 53, 60, 74, 82, 93, 116, 123, 153, 170, 179, 181, 210, 221, 237, 240, 255, 289, 300, 488, 511, 517, 536, 569, 575], "q = (1/2, 1/2, 0)": [26, 30, 61, 63, 84, 85, 89, 89, 114, 115, 124, 130, 199, 201, 219, 222, 231, 236, 252, 284, 303, 478, 502, 506, 534, 571, 609], "q = (1, 0, 1/2) ≡ (0, 1, 1/2)": [28, 40, 46, 64, 81, 88, 96, 108, 112, 113, 139, 144, 177, 182, 201, 205, 227, 251, 253, 301, 304, 492, 506, 521, 523, 566, 576], "q = (0, 0, 1/2)": [42, 64, 65, 68, 71, 72, 92, 105, 111, 112, 126, 167, 175, 194, 195, 226, 237, 243, 247, 291, 306, 478, 493, 516, 533, 570, 619]}, "dispersion_cm-1": {"(ζ, 0, 0)": {"ζ = 0": [-15, 0, 0, 0, 60, 70, 96, 113, 116, 125, 152, 167, 195, 207, 216, 216, 227, 238, 243, 286, 286, 478, 502, 507, 528, 573, 612], "ζ = 1/2*": [33, 48, 48, 53, 74, 84, 89, 106, 112, 115, 124, 132, 198, 202, 219, 222, 230, 237, 251, 283, 303, 478, 493, 514, 540, 570, 606], "ζ = 1": [10, 32, 51, 67, 68, 76, 83, 88, 101, 119, 147, 149, 195, 201, 224, 226, 234, 239, 249, 282, 289, 477, 505, 517, 564, 567, 571]}, "(0, ζ, 0)": {"ζ = 0": [-15, 0, 0, 0, 60, 70, 109, 116, 117, 125, 138, 167, 196, 207, 215, 216, 227, 236, 243, 282, 287, 478, 507, 516, 559, 560, 573], "ζ = 1/2*": [6, 26, 30, 60, 61, 66, 99, 100, 103, 127, 144, 158, 194, 205, 218, 225, 227, 239, 248, 284, 286, 478, 503, 518, 560, 563, 575], "ζ = 1": [10, 32, 51, 67, 68, 76, 83, 88, 101, 119, 147, 149, 195, 201, 224, 226, 234, 239, 249, 282, 289, 477, 505, 517, 564, 567, 571]}, "(0, 0, ζ)": {"ζ = 0": [-15, 0, 0, 0, 60, 70, 96, 116, 122, 125, 148, 167, 195, 207, 215, 216, 227, 236, 243, 282, 286, 478, 502, 507, 538, 573, 613], "ζ = 1/4*": [21, 34, 36, 56, 68, 82, 89, 112, 112, 120, 141, 167, 185, 198, 200, 225, 235, 242, 244, 286, 297, 478, 496, 513, 536, 572, 615], "ζ = 1/2": [42, 64, 65, 68, 71, 72, 92, 105, 111, 112, 126, 167, 175, 194, 195, 226, 237, 243, 247, 291, 306, 478, 493, 516, 533, 570, 619]}}, "density_of_states": {"bin_width_cm-1": 40, "percent_of_modes": [7, 13, 14, 8, 8, 13, 6, 7, 0, 0, 0, 2, 8, 4, 7, 1], "percent_imaginary": "<0.1"}, "mean_frequency_cm-1": null, "zero_point_energy_meV_per_atom": null, "vibrational_entropy_J_per_K_mol_atoms": null, "isochoric_heat_capacity_J_per_K_mol_atoms": null}, "structure": {"cell": {"a": 5.8, "b": 9.318, "c": 4.917, "beta": 94.96}, "sites": [["Ag", "4g", 0, 0.3472, 0], ["Ru", "2c", 0, 0, 0.5], ["F", "4i", 0.2637, 0, 0.2989], ["F", "8j", 0.1436, 0.1479, 0.7407]], "relaxed_in": "r²SCAN", "starting_structure": "a calculated one, made by putting other elements into a structure from the Materials Project or the Crystallography Open Database and relaxing it with the learned potential PET-OMat"}, "ground_state": {"method": "r²SCAN", "program": "our DFT code", "energy_above_hull_meV_per_atom": 0, "magnetic_order": "antiferromagnetic", "kind_of_order_is_decided_in_this_method": false}, "notes_on_the_results": {"notes": ["For the interpolation, each force constant, apart from the dipoles' part, which is summed by Ewald's method, is shared among its pair's periodic images, with weights that fall as the seventh power of their distance, and the shares are then adjusted to meet Born and Huang's conditions of rotational invariance and zero stress. That leaves the modes at the superlattice's own wavevectors as they were calculated.", "There are imaginary modes at 1 of the 8 wavevectors that were calculated. The lowest calculated mode is 15i cm⁻¹ at Γ. It has 84% of its kinetic energy on Ag and 16% on F, and moves the atoms mostly along c. Ag moves furthest. So the crystal would probably distort at 0 K, unless zero-point motion prevents it. Heat can make such a structure stable, which harmonic phonons can't show.", "The sums over the modes don't count as values, since they need every mode to be real. With every imaginary mode taken as a real one of the same size, the sums over the zone give a mean frequency of 235 cm⁻¹, a zero-point energy of 43.8 meV per atom, and at 298 K an entropy of 31.9 and a heat capacity of 21.6 J/(K·mol of atoms). The lowest gap in the spectrum runs from 256 to 282 cm⁻¹.", "The forces are those of its calculated antiferromagnetic order at 0 K.", "The dispersion's lines are in the reciprocal axes of the conventional cell, and run from Γ up to the wave that doubles the primitive cell. A point with * is interpolated, which is least sure for the lowest branches, and can make a real mode imaginary, or an imaginary one real. At ζ = 0 the longitudinal modes have their shift for that direction. On a superlattice under 10 Å across, a low mode with * can be off by half or more, as one was in our test of HfVGe. The moments make some equivalent directions unlike. Each line is only one of those, and its indices don't say which.", "The remaining notes are on the crystal's structure and ground state.", "The magnetic order is undecided, since the lowest states are too close to rank with confidence.", "The gap depends on the order: in r²SCAN and on the same k-points, another state, with a net moment of 2.0 μB per formula unit, has a gap that is 0.12 eV narrower.", "Without a U, the gap in r²SCAN of a compound with moments on an open d shell can be several times too narrow.", "The ground state leaves out spin–orbit coupling, which is strong on Ru, and can change or remove the moments, and with them the order and any gap."]}, "run_times": {"this_property": ["Our DFT code, r²SCAN single point, 136 runs (spin-polarised): from 38 s (18 atoms, 240 k-points) to 6.9 min (36 atoms, 120 k-points) on 16 vCPUs, summing to 4.9 h.", "Our DFT code, PBEsol+U single point, 4 runs (18 atoms, spin-polarised): from 11 s (40 k-points) to 18 s (24 k-points, light settings) on 4 vCPUs, summing to 59 s.", "Our DFT code, PBEsol+U single point (18 atoms, 160 k-points, spin-polarised): 18 s on 16 vCPUs (Intel Xeon).", "Our DFT code, PBEsol+U search for the lowest filling of the orbitals, 2 runs (18 atoms, 12 k-points, spin-polarised, light settings): 5 to 74 s each on 4 vCPUs.", "Our DFT code, PBEsol+U relaxation (18 atoms, 40 k-points, spin-polarised, 7 steps): 53 s on 4 vCPUs (Intel Xeon).", "Our DFT code, PBEsol+U single point with band energies (18 atoms, 160 k-points, bands at 156 k-points, spin-polarised): 60 s on 4 vCPUs (Intel Xeon 6975P-C).", "Our DFT code, PBEsol+U single point with band energies (18 atoms, 160 k-points, bands at 52 k-points, spin-polarised): 4 s on one H100 GPU.", "Our DFT code, PBEsol+U single point with band energies (18 atoms, 160 k-points, bands at 30 k-points, spin-polarised): 13 s on 16 vCPUs (AMD EPYC).", "Our DFT code, PBEsol+U DFPT permittivity and Born charges with their ground state (18 atoms, 96 k-points, 576-point k-mesh for the field's response in a reduced basis, spin-polarised): 3.5 min on 32 vCPUs (AMD EPYC).", "phonopy, phonon spectrum and thermal properties from given force constants (9 atoms): 4 s on 4 vCPUs (Intel Xeon).", "phonopy, phonon spectrum and thermal properties from given force constants (9 atoms): 31 s on 1 vCPU (Intel Xeon).", "phonopy, phonon density of states from given force constants (9 atoms): 12 s on 1 vCPU (Intel Xeon).", "phonopy, phonon dispersion from given force constants (9 atoms): 1 s on 1 vCPU (Intel Xeon).", "Together these used 80 vCPU-hours and 4 s of an H100."]}}